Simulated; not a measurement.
{"formula": "Ba2Pt4Sb3As", "space_group": "P-4m2", "property": "orbital make-up of the electronic states", "method": {"name": "r²SCAN, with Löwdin's projections of the states", "program": "our DFT code", "known_error": "In our tests on 61 crystals, our DFT code and VASP agreed within 0.05 eV on a centre and 1 point on a share nine times in ten, but another choice of orbitals often changes a share by 10 to 60% of itself, and typically moves a centre by 0.1 eV, or by 0.3 for an early metal's d and 0.7 for a metal's p."}, "notes": ["Our DFT code projects the states on free atoms' orbitals, made orthogonal by Löwdin's method, and our own script averages over energy, so counts and shares are approximate.", "A shell's centre is the mean energy of the middle 80% of its filled states, over all its element's atoms, and its marks are the means around their 10% and 90% points. Its count includes its share of the bonds, so a formally empty shell has one too.", "Energies are from the Fermi level, and states are counted down to −12 eV, or −17 for Ba 5p, Sb 5s, Sb 5p, As 4s and As 4p. A shell may have gaps between its marks, so its centre is a mean and needn't be a level. Weight in a distant band can pull a mark far out, and the centre too.", "Densities of states are of both spins, and are converged to about 5%, except beside narrow peaks and in dips. Those at the Fermi level are averaged over about 0.1 eV, so beside a steep edge they take in its tail.", "The rest of the states lies in shells that aren't named, such as most elements' outer s, or in no orbital, as between the atoms. Most metals' empty p shells aren't projected on, so their neighbours' counts and shares take in part of that weight.", "The empty d shell of Ba is projected on for the shares, and not for the counts.", "The d shell of Ba is wide enough to take in part of the neighbours' states, so its weight at the Fermi level can be too high.", "These states are calculated without spin–orbit coupling, which would split Ba 5p, Pt 5d and Sb 5p."], "values": {"filled_shells": {"Ba 5p": {"electrons_per_atom": 6.0, "centre_eV": -13.4, "lower_mark_eV": -13.7, "upper_mark_eV": -12.2}, "Pt 5d": {"electrons_per_atom": 9.1, "centre_eV": -3.36, "lower_mark_eV": -5.1, "upper_mark_eV": -1.5}, "Sb 5s": {"electrons_per_atom": 1.7, "centre_eV": -9.83, "lower_mark_eV": -11.3, "upper_mark_eV": -3.7}, "Sb 5p": {"electrons_per_atom": 3.6, "centre_eV": -3.66, "lower_mark_eV": -6.2, "upper_mark_eV": -0.6}, "As 4s": {"electrons_per_atom": 1.8, "centre_eV": -11.07, "lower_mark_eV": -12.9, "upper_mark_eV": -4.2}, "As 4p": {"electrons_per_atom": 3.7, "centre_eV": -3.7, "lower_mark_eV": -6.7, "upper_mark_eV": -0.9}}, "states_at_the_fermi_level_per_eV_per_atom": 0.55, "mean_states_per_eV_per_atom_in_ranges_from_the_fermi_level": {"−1.5 to 0 eV": 0.55, "−0.3 to 0 eV": 0.56, "0 to 0.3 eV": 0.48, "0 to 1.5 eV": 0.36}, "shares_at_the_fermi_level_percent": {"Pt 5d": 31, "Sb 5p": 30, "Ba 5d": 17, "As 4p": 8, "Sb 5s": 3, "As 4s": 2, "the rest": 9}, "states_at_the_fermi_level_per_eV_per_atom_of_its_element": {"Ba 5d": 0.48, "Pt 5d": 0.43, "Sb 5s": 0.056, "Sb 5p": 0.56, "As 4s": 0.093, "As 4p": 0.45}}, "structure": {"cell": {"a": 4.753, "c": 10.443}, "sites": [["Ba", "2g", 0, 0.5, 0.2526], ["Pt", "1a", 0, 0, 0], ["Pt", "1b", 0.5, 0.5, 0], ["Pt", "2g", 0, 0.5, 0.6112], ["Sb", "1c", 0.5, 0.5, 0.5], ["Sb", "2g", 0, 0.5, 0.8735], ["As", "1d", 0, 0, 0.5]], "relaxed_in": "r²SCAN", "starting_structure": "a calculated one from the Alexandria database"}, "ground_state": {"method": "r²SCAN", "program": "our DFT code", "energy_above_hull_meV_per_atom": 23, "magnetic_order": "none"}, "notes_on_the_results": {"notes": ["Within 1.5 eV of the Fermi level the density of states, per eV and atom and averaged over about 0.1 eV, is highest (0.76) at −1.10 eV. Within 1.5 eV of the Fermi level it is lowest (0.26) at the upper end of that range."]}, "run_times": {"this_property": ["Our DFT code, r²SCAN single point with density of states, 2 runs (10 atoms, 256 k-points, 1,372-point k-mesh for the density of states): 37 to 38 s each on 16 vCPUs (AMD EPYC).", "Of these, the runs added for the analysis of the shells (methods run: r²SCAN) used 9.9 vCPU-minutes.", "Of these, the runs added for the analysis of the Fermi level (methods run: r²SCAN) used 10 vCPU-minutes.", "A calculation may also rest on runs that weren't added for it."]}}